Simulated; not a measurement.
{"formula": "Mg6GeO8", "space_group": "Fm-3m", "property": "point defect", "of": {"defect": "interstitial H"}, "method": {"name": "r²SCAN supercell at one k-point, searched from several starting structures in PBEsol, corrected for its size, and set against HSE06's band edges", "program": "VASP 6.6.1, with our DFT code for the band edges and the permittivity, and pydefect 0.10.1 for the correction", "known_error": "This sort of defect wasn't checked systematically, but donors' levels deeper than 0.1 eV were 0.4 eV from measured ones on average, and anion vacancies' 0.6 eV; formation energies were 0.5 eV off for Schottky and Frenkel pairs, nearly all in halides, and a like calculation of neutral oxygen vacancies was 0.8 eV off."}, "notes": ["Charges from +1 to −1 were calculated, in a supercell of 90 atoms whose images lie 10.3 Å apart. There, at one mean-value k-point, away from Γ, VASP relaxed eleven defect structures with PBEsol, and then, with r²SCAN, the best at each charge that the defect held. A relaxation stops, often at its first step in the second functional, once it is predicted to gain under 4 meV more in the first or 8 meV in the second, and that gain is counted. One that runs out of steps may have up to 50 meV left. The size correction (after Kumagai and Oba) uses a static permittivity of 8.7.", "Only its likeliest places were calculated, so a lower one may have been missed. Only the nearest neighbours are listed, so longer bonds may be left out. HSE06 often makes so wide a gap too narrow, by a few tenths of an eV or, in the widest, by over 2 eV, so levels may lie further from one edge or both than is given, and one just inside the true gap may be missed. The edges' error also passes into the formation energies of charged states, and of those with a shallow or localised carrier.", "The remaining notes are on the crystal's structure and ground state.", "The gap in r²SCAN is typically 20 to 30% too narrow, by our tests."], "structure": {"cell": {"a": 8.386}, "sites": [["Mg", "24d", 0, 0.25, 0.25], ["Ge", "4a", 0, 0, 0], ["O", "8c", 0.25, 0.25, 0.25], ["O", "24e", 0.2274, 0, 0]], "relaxed_in": "r²SCAN", "starting_structure": "a calculated one from the Alexandria database"}, "values": {"host_band_gap_eV": 6.18, "stable_charges": [1, -1], "further_charges_may_be_stable": true, "transition_levels": [{"charges": "+1/-1", "above_valence_band_eV": 5.18, "below_conduction_band_eV": 1.0}], "formation_energy_with_fermi_level_at_valence_band_top_eV": {"+1": -2.28, "0": 2.95, "-1": 8.08}, "formation_energy_with_fermi_level_in_mid_gap_eV": 0.81, "growth_for_these_energies": {"favours_the_defect": "most", "chemical_potentials_from_elements_at_0_K_eV": {"H": -0.71}, "in_equilibrium_with": ["H₂ gas at 1000 K and 1 bar"]}, "capture_of_a_carrier": {"charge_before": -1, "captures": "hole", "zero_phonon_line_eV": 5.13, "relaxation_energy_eV": 1.54, "mean_phonon_energy_meV": 66, "huang_rhys_factor": 23.5, "classical_barrier_to_nonradiative_capture_eV": 2.09, "emission_peak_if_radiative_eV": 3.59, "emission_width_at_300_K_eV": 0.81}}, "ground_state": {"method": "r²SCAN", "program": "our DFT code", "energy_above_hull_meV_per_atom": 11, "magnetic_order": "none"}, "notes_on_the_results": {"notes": ["Aligned by the mean electrostatic potential, HSE06's valence-band top lies 0.83 eV below r²SCAN's, and its conduction-band bottom 0.21 eV above r²SCAN's, whose gap is 5.15 eV with the supercell's settings. Unless it is said below, a deep level stays put while those edges move, so its depth changes by that edge's shift.", "The level (+1/−1) takes more than one electron at once, but there the charge 0 lies 0.05 eV higher, so near that a negative U isn't shown.", "At a charge of +1, it has 1 O at 0.96 Å. At a charge of −1, it has 1 O at 0.96 Å, and one O atom has moved 0.8 Å towards it.", "At a charge of −1 the defect can capture a hole from the valence-band top, which frees 5.13 eV. The atoms then move, by 1.8 amu^½ Å in mass-weighted distance, and give 1.54 eV to phonons, so the emission peaks at 3.59 eV. Of that relaxation, 0.36 eV is the correction for the cell's size, mostly for the ions' polarisation beyond it. The motion and its forces are only those within the cell. By the forces that set off that motion, the phonons' mean energy is 66 meV, and so the Huang–Rhys factor is 23. That makes the band 0.75 eV wide at half its height in the cold, and 0.81 eV at 300 K. The two states' parabolas cross 2.1 eV up, which is the classical barrier to capture without light. Any error in HSE06's gap passes into these energies. This capture is at the level (0/−1), 5.13 eV above the valence-band top and 1.05 eV below the conduction-band bottom. That isn't among the levels above, since the state at a charge of 0 misses being stable by 0.05 eV where it comes nearest. In that state, with one unpaired electron and 39% of the atoms' spin on one Ge, it has 1 O at 0.97 Å. Stiff modes rule the phonons' mean energy, so the Huang–Rhys factor is a lower bound. The hole is taken from its band's edge, though by this method it first traps itself in this crystal, by 0.73 eV, which would lower the zero-phonon line by as much. In our tests in GaN, this method's emission peaks were 0.15 to 0.9 eV too low.", "In r²SCAN the lowest state at a charge of −1 came from the proton's own structure, and lies 0.79 eV below the best from the other starting structures. From +1 to that state the H stays bonded to O, and one Ge–O bond lengthens from 1.87 to 2.14 Å.", "H is bonded at −1 as it is at +1, so it isn't a hydride there, and the two electrons are on the host.", "H₂ is taken as no richer than at 1000 K and 1 bar, and all else is at 0 K. Steam and hydrogen's other gaseous compounds are counted only as solids at 0 K, so in a crystal that hydrogen reduces easily the true formation energy is higher. With the Fermi level less than 2.28 eV above the valence-band top its energy is below zero, so it would form until it had pushed the Fermi level back."]}, "run_times": {"this_property": ["Our DFT code, r²SCAN single point (15 atoms, 4×4×4 k-mesh): 4 s on 4 vCPUs (AMD EPYC).", "Our DFT code, HSE06 single point with band energies (15 atoms, 4×4×4 k-mesh, bands at 1 k-point): 19 s on 16 vCPUs (AMD EPYC).", "Our DFT code, r²SCAN single point with band energies (15 atoms, 5×5×5 k-mesh, bands at 4 k-points): 4 s on 4 vCPUs (AMD EPYC).", "Our DFT code, r²SCAN DFPT Γ-point phonons, permittivity and Born charges with their ground state (15 atoms, 4×4×4 k-mesh, further k-points of its own for the field's response): 16 s on 16 vCPUs (AMD EPYC).", "pydefect, finite-size charge corrections, 13 runs: 2 to 3 s each on 4 vCPUs (AMD EPYC), summing to 37 s.", "Its runs, timed or not, include those on the perfect crystal, and any on an element, but not those behind its hull of competing phases."]}}